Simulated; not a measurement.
{"formula": "GaRuF6", "space_group": "R-3", "property": "magnetic ground state among collinear orders", "method": {"name": "r²SCAN", "program": "dft", "known_error": "On insulators without a U in our tests, it told rightly whether a magnet has a net moment or is an antiferromagnet in 124 of 135, missed measured ordered moments by 0.4 μB on average, and gave an order to 9 of 22 that really have none. Its competing phases and elements may have used any of our builds. Put on one zero, their energies agreed within 0.13 meV per atom in nine of ten, but about one magnetic run in fifty ended in another state."}, "notes": ["The moments are spins alone, and a site's is that within a sphere whose radius is about 0.4 of its atom's shortest bond. That holds only a third to three quarters of a 4d or 5d ion's spin."], "caution": "Some of these results are doubtful; see the notes after them.", "structure": {"cell": {"a": 4.955, "c": 13.423}, "sites": [["Ga", "3a", 0, 0, 0], ["Ru", "3b", 0, 0, 0.5], ["F", "18f", 0.0107, 0.3638, 0.7474]], "relaxed_in": "r²SCAN", "starting_structure": "a calculated one from the Alexandria database"}, "values": {"magnetic_order": "ferromagnetic", "kind_of_order_is_decided_in_this_method": false, "net_moment_μB_per_formula_unit": 1.0, "magnetisation_T": 0.12, "site_moments_μB": {"Ru": 0.66}, "list_of_orders": [{"order": "spins opposed in none of the Ru–Ru pairs at 4.95 Å and all at 5.31 Å", "energy_meV_per_magnetic_atom": -0.3}, {"order": "spins opposed in 2/3 of the Ru–Ru pairs at 4.95 Å and 2/3 at 5.31 Å", "energy_meV_per_magnetic_atom": -0.1}, {"order": "spins opposed in 2/3 of the Ru–Ru pairs at 4.95 Å and 1/3 at 5.31 Å", "energy_meV_per_magnetic_atom": 0.0}, {"order": "parallel spins", "energy_meV_per_magnetic_atom": 0}]}, "ground_state": {"method": "r²SCAN", "program": "dft", "energy_above_hull_meV_per_atom": 30}, "notes_on_the_results": {"notes": ["By their coarse meshes of k-points, the list's energies can be several meV off.", "The lowest orders that were compared lie within 1 meV per magnetic atom of each other, so in this method the crystal would order only below about 10 K, if at all, unless other pairs of spins couple more strongly.", "The magnetic order is undecided, since the lowest states are too close to rank with confidence. One of them has opposed spins and no net moment, and the values are for another.", "No state is clearly lower than this one, of those found from five collinear starts. The list's distances and energies, per Ru, are from rougher runs with fewer k-points, on the structure relaxed from parallel spins. With the full k-points, and relaxed only where that promised a gain, the best other state lies 0.3 meV per Ru lower. That is so slight that parallel spins are shown by convention. The list leaves out the state without moments, which lies at +495.", "Without a U, the gap in r²SCAN of a compound with moments on an open d shell can be several times too narrow.", "The ground state leaves out spin–orbit coupling, which is strong on Ru, and can change or remove the moments, and with them the order and any gap."]}}